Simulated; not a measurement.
{"formula": "C19H15NOS2", "space_group": "P2_1", "property": "electric field gradients and quadrupole couplings", "method": {"name": "r²SCAN+rVV10", "program": "dft", "known_error": "In our tests on 74 crystals, 83 quadrupole couplings of various elements lay typically 10% from the measured ones, and within 25% four times in five, though small ones can be far off."}, "notes": ["The gradients are for atoms at rest. Vzz is the tensor's principal value of largest size. A coupling is the size of eQVzz/h, for the isotope's tabulated quadrupole moment Q (Stone, IAEA, INDC(NDS)-0833, 2021). A site's number counts its element's sites in the structure's order.", "Our tests had no ²H, and no ¹⁴N in a molecule. Where water or a CH₃, NH₃ or NH₄ group turns, a measured coupling is an average, and can be far smaller.", "The remaining notes are on the crystal's structure and ground state.", "In a crystal of molecules, the gap in r²SCAN+rVV10 was typically 35 to 45% narrower than by G₀W₀ in our tests."], "caution": "Some of these results are doubtful; see the notes after them.", "values": {"sites": {"C1": {"Vzz_1e21_V_per_m2": 3.44, "asymmetry": 0.48}, "C2": {"Vzz_1e21_V_per_m2": 2.08, "asymmetry": 0.28}, "C3": {"Vzz_1e21_V_per_m2": -1.23, "asymmetry": 0.92}, "C4": {"Vzz_1e21_V_per_m2": 1.62, "asymmetry": 0.87}, "C5": {"Vzz_1e21_V_per_m2": 2.81, "asymmetry": 0.11}, "C6": {"Vzz_1e21_V_per_m2": -3.14, "asymmetry": 0.12}, "C7": {"Vzz_1e21_V_per_m2": 2.57, "asymmetry": 0.05}, "C8": {"Vzz_1e21_V_per_m2": 2.32, "asymmetry": 0.24}, "C9": {"Vzz_1e21_V_per_m2": 3.03, "asymmetry": 0.11}, "C10": {"Vzz_1e21_V_per_m2": -1.87, "asymmetry": 0.55}, "C11": {"Vzz_1e21_V_per_m2": 2.01, "asymmetry": 0.07}, "C12": {"Vzz_1e21_V_per_m2": -2.56, "asymmetry": 0.09}, "C13": {"Vzz_1e21_V_per_m2": 2.99, "asymmetry": 0.19}, "C14": {"Vzz_1e21_V_per_m2": 2.98, "asymmetry": 0.18}, "C15": {"Vzz_1e21_V_per_m2": 2.98, "asymmetry": 0.11}, "C16": {"Vzz_1e21_V_per_m2": 3.06, "asymmetry": 0.07}, "C17": {"Vzz_1e21_V_per_m2": 3.24, "asymmetry": 0.07}, "C18": {"Vzz_1e21_V_per_m2": -2.43, "asymmetry": 0.25}, "C19": {"Vzz_1e21_V_per_m2": 2.11, "asymmetry": 0.09}, "H1": {"Vzz_1e21_V_per_m2": 2.67, "asymmetry": 0.04, "isotope": "2H", "quadrupole_coupling_size_MHz": 0.185, "highest_NQR_line_MHz": 0.14}, "H2": {"Vzz_1e21_V_per_m2": 2.71, "asymmetry": 0.03, "isotope": "2H", "quadrupole_coupling_size_MHz": 0.187, "highest_NQR_line_MHz": 0.142}, "H3": {"Vzz_1e21_V_per_m2": 2.82, "asymmetry": 0.06, "isotope": "2H", "quadrupole_coupling_size_MHz": 0.195, "highest_NQR_line_MHz": 0.149}, "H4": {"Vzz_1e21_V_per_m2": 3.09, "asymmetry": 0.16, "isotope": "2H", "quadrupole_coupling_size_MHz": 0.214, "highest_NQR_line_MHz": 0.169}, "H5": {"Vzz_1e21_V_per_m2": 2.85, "asymmetry": 0.06, "isotope": "2H", "quadrupole_coupling_size_MHz": 0.197, "highest_NQR_line_MHz": 0.151}, "H6": {"Vzz_1e21_V_per_m2": 2.88, "asymmetry": 0.06, "isotope": "2H", "quadrupole_coupling_size_MHz": 0.199, "highest_NQR_line_MHz": 0.152}, "H7": {"Vzz_1e21_V_per_m2": 2.9, "asymmetry": 0.08, "isotope": "2H", "quadrupole_coupling_size_MHz": 0.2, "highest_NQR_line_MHz": 0.154}, "H8": {"Vzz_1e21_V_per_m2": 2.89, "asymmetry": 0.05, "isotope": "2H", "quadrupole_coupling_size_MHz": 0.2, "highest_NQR_line_MHz": 0.153}, "H9": {"Vzz_1e21_V_per_m2": 2.9, "asymmetry": 0.06, "isotope": "2H", "quadrupole_coupling_size_MHz": 0.201, "highest_NQR_line_MHz": 0.153}, "H10": {"Vzz_1e21_V_per_m2": 2.9, "asymmetry": 0.06, "isotope": "2H", "quadrupole_coupling_size_MHz": 0.2, "highest_NQR_line_MHz": 0.153}, "H11": {"Vzz_1e21_V_per_m2": 2.85, "asymmetry": 0.05, "isotope": "2H", "quadrupole_coupling_size_MHz": 0.197, "highest_NQR_line_MHz": 0.15}, "H12": {"Vzz_1e21_V_per_m2": 2.86, "asymmetry": 0.09, "isotope": "2H", "quadrupole_coupling_size_MHz": 0.198, "highest_NQR_line_MHz": 0.153}, "H13": {"Vzz_1e21_V_per_m2": 2.85, "asymmetry": 0.05, "isotope": "2H", "quadrupole_coupling_size_MHz": 0.197, "highest_NQR_line_MHz": 0.15}, "H14": {"Vzz_1e21_V_per_m2": 2.83, "asymmetry": 0.06, "isotope": "2H", "quadrupole_coupling_size_MHz": 0.196, "highest_NQR_line_MHz": 0.15}, "H15": {"Vzz_1e21_V_per_m2": 2.91, "asymmetry": 0.07, "isotope": "2H", "quadrupole_coupling_size_MHz": 0.201, "highest_NQR_line_MHz": 0.154}, "O": {"Vzz_1e21_V_per_m2": -13.5, "asymmetry": 0.4, "isotope": "17O", "quadrupole_coupling_size_MHz": 8.38, "highest_NQR_line_MHz": 2.44}, "N": {"Vzz_1e21_V_per_m2": -6.21, "asymmetry": 0.26, "Vzz_axis": "at 89° to the line to its nearest atom, an H", "isotope": "14N", "quadrupole_coupling_size_MHz": 3.07, "highest_NQR_line_MHz": 2.5}, "S1": {"Vzz_1e21_V_per_m2": -28.3, "asymmetry": 0.55, "isotope": "33S", "quadrupole_coupling_size_MHz": 47.4, "highest_NQR_line_MHz": 24.9}, "S2": {"Vzz_1e21_V_per_m2": 15.8, "asymmetry": 0.47, "isotope": "33S", "quadrupole_coupling_size_MHz": 26.5, "highest_NQR_line_MHz": 13.7}}}, "structure": {"cell": {"a": 8.339, "b": 8.166, "c": 11.984, "beta": 109.04}, "sites": [["C", "2a", 0.0209, 0, 0.1192], ["C", "2a", 0.0342, 0.0575, 0.2444], ["C", "2a", 0.0422, 0.7284, 0.756], ["C", "2a", 0.0478, 0.4207, 0.7116], ["C", "2a", 0.084, 0.4012, 0.6078], ["C", "2a", 0.0859, 0.2963, 0.7959], ["C", "2a", 0.1592, 0.2551, 0.5901], ["C", "2a", 0.1574, 0.1496, 0.7793], ["C", "2a", 0.1931, 0.1309, 0.6743], ["C", "2a", 0.227, 0.7337, 0.8263], ["C", "2a", 0.299, 0.789, 0.9398], ["C", "2a", 0.3191, 0.8589, 0.3401], ["C", "2a", 0.3166, 0.7644, 0.4367], ["C", "2a", 0.3584, 0.7865, 0.2469], ["C", "2a", 0.3496, 0.5975, 0.438], ["C", "2a", 0.3878, 0.619, 0.2474], ["C", "2a", 0.3828, 0.5245, 0.3428], ["C", "2a", 0.4578, 0.2203, 0.1029], ["C", "2a", 0.4786, 0.7817, 0.9804], ["H", "2a", 0.0256, 0.3154, 0.2061], ["H", "2a", 0.0203, 0.7658, 0.6646], ["H", "2a", 0.0548, 0.4974, 0.5415], ["H", "2a", 0.0524, 0.2721, 0.9646], ["H", "2a", 0.1939, 0.2372, 0.5114], ["H", "2a", 0.1876, 0.0551, 0.8462], ["H", "2a", 0.2231, 0.8381, 0.99], ["H", "2a", 0.2518, 0.0183, 0.6591], ["H", "2a", 0.2871, 0.8216, 0.5092], ["H", "2a", 0.3647, 0.8626, 0.1745], ["H", "2a", 0.3485, 0.5241, 0.5132], ["H", "2a", 0.3277, 0.1976, 0.0971], ["H", "2a", 0.4068, 0.3939, 0.3436], ["H", "2a", 0.4162, 0.5627, 0.1739], ["H", "2a", 0.442, 0.3206, 0.9328], ["O", "2a", 0.0648, 0.0765, 0.0459], ["N", "2a", 0.0441, 0.3467, 0.8946], ["S", "2a", 0.2643, 0.0698, 0.3321], ["S", "2a", 0.3828, 0.6707, 0.7699]], "relaxed_in": "r²SCAN+rVV10", "starting_structure": "a measured one from the Crystallography Open Database"}, "ground_state": {"method": "r²SCAN+rVV10", "program": "dft", "energy_above_hull_meV_per_atom": 183, "magnetic_order": "none"}, "notes_on_the_results": {"notes": ["By Löwdin's projections, N's p orbital along the axis of Vzz holds 1.56 electrons, and the two across it 1.25 each on average. These counts move charge from anions to cations, so they compare only between sites with like neighbours, and to about 0.03 electron. In our tests such counts followed large changes of a gradient, but not always those of about 10%.", "Where the asymmetry is near 1, Vzz's sign and axis say little.", "The remaining notes are on the crystal's structure and ground state.", "Its volume ends 5% smaller than in the measured structure from which it began. The calculation leaves out thermal and zero-point expansion."]}, "run_times": {"this_property": ["r²SCAN+rVV10 single point with electric field gradients (76 atoms, 60 k-points): 29 s on 16 vCPUs (AMD EPYC).", "r²SCAN+rVV10 single point (76 atoms, 60 k-points): 96 s on 16 vCPUs (Intel Xeon).", "Together these used 33 vCPU-minutes."]}}